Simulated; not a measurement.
{"formula": "Mg2Au6Zn", "space_group": "P4_2/mnm", "property": "orbital make-up of the electronic states", "method": {"name": "r²SCAN, with Löwdin's projections of the states", "program": "our DFT code", "known_error": "In our tests on 61 crystals, our DFT code and VASP agreed within 0.05 eV on a centre and 1 point on a share nine times in ten, but another choice of orbitals often changes a share by 10 to 60% of itself, and typically moves a centre by 0.1 eV, or by 0.3 for an early metal's d and 0.7 for a metal's p."}, "notes": ["Our DFT code projects the states on free atoms' orbitals, made orthogonal by Löwdin's method, and our own script averages over energy, so counts and shares are approximate.", "A shell's centre is the mean energy of the middle 80% of its filled states, over all its element's atoms, and its marks are the means around their 10% and 90% points. Its count includes its share of the bonds, so a formally empty shell has one too.", "In our tests against measurement (in arXiv:1505.05245 and arXiv:2007.11150), r²SCAN put the d states of Zn and Cd 1.6 to 3.2 eV too high.", "Energies are from the Fermi level, and states are counted down to −12 eV, or −17 for Zn 3d. A shell may have gaps between its marks, so its centre is a mean and needn't be a level. Weight in a distant band can pull a mark far out, and the centre too.", "Densities of states are of both spins, and are converged to about 5%, except beside narrow peaks and in dips. Those at the Fermi level are averaged over about 0.1 eV, so beside a steep edge they take in its tail.", "These states are calculated without spin–orbit coupling, which would split Au 5d."], "caution": "Some of these results are doubtful; see the notes after them.", "values": {"filled_shells": {"Au 5d": {"electrons_per_atom": 9.8, "centre_eV": -4.77, "lower_mark_eV": -6.4, "upper_mark_eV": -3.1}, "Zn 3d": {"electrons_per_atom": 10.0, "centre_eV": -7.74, "lower_mark_eV": -7.9, "upper_mark_eV": -6.6}}, "states_at_the_fermi_level_per_eV_per_atom": 0.24, "mean_states_per_eV_per_atom_in_ranges_from_the_fermi_level": {"−1.5 to 0 eV": 0.27, "−0.3 to 0 eV": 0.26, "0 to 0.3 eV": 0.23, "0 to 1.5 eV": 0.23}, "shares_at_the_fermi_level_percent": {"Au 5d": 15, "the rest": 85}, "states_at_the_fermi_level_per_eV_per_atom_of_its_element": {"Au 5d": 0.053, "Zn 3d": 0.005}}, "structure": {"cell": {"a": 8.486, "c": 4.225}, "sites": [["Mg", "4f", 0.3076, 0.3076, 0], ["Au", "4g", 0.3647, 0.6353, 0], ["Au", "8i", 0.0189, 0.674, 0], ["Zn", "2a", 0, 0, 0]], "relaxed_in": "r²SCAN", "starting_structure": "a calculated one from the Alexandria database"}, "ground_state": {"method": "r²SCAN", "program": "our DFT code", "energy_above_hull_meV_per_atom": 5, "magnetic_order": "none"}, "notes_on_the_results": {"notes": ["Within 1.5 eV of the Fermi level the density of states, per eV and atom and averaged over about 0.1 eV, is highest (0.31) at −1.05 eV. Within 1.5 eV of the Fermi level it is lowest (0.21) at +0.50 eV.", "The rest of the states lies in shells that aren't named, such as most elements' outer s, or in no orbital, as between the atoms. At the Fermi level it is so large that the named shells are a poor description. Most metals' empty p shells aren't projected on, so their neighbours' counts and shares take in part of that weight."]}, "run_times": {"this_property": ["Our DFT code, r²SCAN single point with density of states (18 atoms, 225 k-points, 1,024-point k-mesh for the density of states): 26 s on 16 vCPUs (AMD EPYC)."]}}